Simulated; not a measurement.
{"formula": "MoMn2B4", "space_group": "Immm", "property": "magnetocrystalline anisotropy and orbital moments", "method": {"name": "r²SCAN with spin–orbit coupling, in the projected form, by second variation, summed by tetrahedra", "program": "dft", "known_error": "On 20 ferromagnetic metals in our tests, given their measured structures and orders, it had the measured easy direction for 16 and the anisotropy constant within a factor of two for 10, but another order can reverse its sign. r²SCAN has no unique form for spins that can tilt. On 60 random magnets with small cells, in the DFT code but with smearing, older PAW data and coarser k-meshes, the spin–orbit part in its multicollinear form, which we trust less, differed from the projected form's by a median of 21%, and had the other sign for 6. In the projected form, second variation came within 10% of self-consistent runs for 56 of the 58 of those that had both."}, "notes": ["The anisotropy field is 2K/M, the magnetic hardness is √(K/μ₀M²), and the bound on the energy product is for a coercivity as large as that field.", "The anisotropy is for 0 K, and includes the dipolar energy. We haven't tested the orbital moments against measurements.", "An element's sites are numbered as they come in the structure.", "The remaining notes are on the crystal's structure and ground state.", "r²SCAN can give a metal moments that are too large, or that the real one lacks, and can choose the wrong order."], "values": {"anisotropy_constant_MJ_per_m3": 0.76, "anisotropy_energy_meV_per_magnetic_atom": 0.14, "easy_axis": "a", "hard_axis": "c", "direction_is_clear_of_the_k_point_error": true, "anisotropy_field_T": 2.3, "magnetic_hardness_parameter": 1.17, "bound_on_the_energy_product_kJ_per_m3": 139, "spin_magnetisation_T": 0.84, "orbital_moments_μB": {"spins along a": {"Mo": -0.004, "Mn": 0.017}, "spins along b": {"Mo": 0.0, "Mn": 0.02}}}, "structure": {"cell": {"a": 3.006, "b": 3.084, "c": 12.892}, "sites": [["Mo", "2a", 0, 0, 0], ["Mn", "4j", 0.5, 0, 0.1867], ["B", "4i", 0, 0, 0.4288], ["B", "4j", 0.5, 0, 0.3542]], "relaxed_in": "r²SCAN", "starting_structure": "a calculated one from the Materials Project"}, "ground_state": {"method": "r²SCAN", "program": "dft", "energy_above_hull_meV_per_atom": 12, "magnetic_order": "ferromagnetic"}, "notes_on_the_results": {"notes": ["Spin–orbit coupling is added to the collinear state by second variation. In r²SCAN the spin moments within atomic spheres are Mo −0.08, Mn 2.22, B2 −0.08 μB.", "The easiest direction is a. Spins along b cost 0.141 meV per magnetic atom more, and along c, the hardest, 0.186. The barrier between the first two is K = 0.76 MJ/m³, to within about 0.03 from the k-points and how they are summed.", "In meV per magnetic atom, the energy along b less that along a is made of +0.141 from spin–orbit coupling in second variation with smearing, +0.000 from removing the smearing and +0.000 from the dipolar fields between the atoms (without a sample's shape). Half the change in each element's spin–orbit energy is Mo +0.000, Mn +0.139, B +0.000. That splits what two elements cause together equally between them, and would add up to the first part if second order were exact.", "Orbital moments are means over a site's atoms, projected on orthogonalised (Löwdin) atomic orbitals, in second variation, and positive where parallel to the atom's spin.", "The dipolar part is summed over the spin density of the run without spin–orbit coupling. It leaves out each atom's field on itself, taking an atom to be all the points that lie nearest to it. With touching spheres as the atoms, it would be +0.002 meV per magnetic atom, in place of +0.000.", "In its projected form, r²SCAN sees the spin density only along the direction that is being tested, so a tilt of the spins away from that direction has no exchange field.", "The finest k-mesh has 4,608 points. The directions' energies are summed on it by tetrahedra, which have no smearing but converge more slowly with the k-mesh. The density, the spin and orbital moments and the elements' shares have a Gaussian smearing of 0.1 eV. The PAW data and the cutoff, of 528 eV, are the defaults of the DFT code."]}, "run_times": {"this_property": ["r²SCAN single point (7 atoms, 576 k-points, spin-polarised): 12 s on 4 vCPUs (Intel Xeon).", "NumPy and SciPy, dipolar sum over the spin density: 2 s on 4 vCPUs (Intel Xeon).", "r²SCAN single point with force-theorem magnetic anisotropy, continued from the converged state (7 atoms, 576 k-points, 4,608-point k-mesh for the non-self-consistent bands, spin-polarised): 96 s on 4 vCPUs (Intel Xeon).", "Together these used 7.3 vCPU-minutes."]}}